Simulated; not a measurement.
{"formula": "Na6MnF12", "space_group": "P-1", "property": "magnetic ground state among collinear orders", "method": {"name": "r²SCAN+U (U = 1.7 eV on Mn)", "program": "dft", "known_error": "On oxides and halides with a U in our tests, it told rightly whether a magnet has a net moment or is an antiferromagnet in 158 of 184, missed measured ordered moments by 0.3 μB on average, and gave an order to 10 of 11 that really have none. Its competing phases and elements may have used any of our builds. Put on one zero, their energies agreed within 0.13 meV per atom in nine of ten, but about one magnetic run in fifty ended in another state."}, "notes": ["The moments are spins alone, and a site's is that within a sphere whose radius is about 0.4 of its atom's shortest bond.", "A label such as F6 counts that element's sites, in the structure's order.", "In our tests on five chlorides and bromides, the gap in r²SCAN with a U was up to 1.5 eV too narrow. We have tested no fluoride, whose gap may be several eV too narrow."], "caution": "Some of these results are doubtful; see the notes after them.", "values": {"magnetic_order": "ferrimagnetic", "kind_of_order_is_decided_in_this_method": false, "net_moment_μB_per_formula_unit": 1.0, "magnetisation_T": 0.047, "site_moments_μB": {"Mn": 2.51, "F6": -0.43, "F3": -0.47, "F5": -0.08}, "list_of_orders": [{"order": "parallel spins on Mn with F6 and F3 opposed", "energy_meV_per_magnetic_atom": 0}, {"order": "spins opposed in none of the Mn–Mn pairs at 6.28 Å, all at 6.40 Å and none at 6.45 Å, with other directions of the spins on F (a net 2.0 μB per formula unit)", "energy_meV_per_magnetic_atom": 0.2}, {"order": "parallel spins, with other directions of the spins on F (a net 5.0 μB per formula unit)", "energy_meV_per_magnetic_atom": 0.4}, {"order": "spins opposed in all of the Mn–Mn pairs at 6.28 Å, all at 6.40 Å and all at 6.45 Å", "energy_meV_per_magnetic_atom": 0.5}]}, "structure": {"cell": {"a": 6.28, "b": 6.398, "c": 6.454, "alpha": 101.72, "beta": 93.56, "gamma": 99.99}, "sites": [["Na", "2i", 0.1594, 0.2764, 0.6035], ["Na", "2i", 0.2982, 0.5878, 0.1269], ["Na", "2i", 0.3821, 0.8312, 0.7137], ["Mn", "1a", 0, 0, 0], ["F", "2i", 0.0271, 0.9382, 0.7156], ["F", "2i", 0.0308, 0.2834, 0.9853], ["F", "2i", 0.1309, 0.5656, 0.4408], ["F", "2i", 0.2902, 0.0205, 0.0491], ["F", "2i", 0.4044, 0.5293, 0.8029], ["F", "2i", 0.4757, 0.1453, 0.5954]], "relaxed_in": "r²SCAN+U (U = 1.7 eV on Mn)", "starting_structure": "a calculated one from the Alexandria database"}, "ground_state": {"method": "r²SCAN+U", "program": "dft", "energy_above_hull_meV_per_atom": 26}, "notes_on_the_results": {"notes": ["By their coarse meshes of k-points, the list's energies can be several meV off.", "The crystal's relaxation began in space group R-3 with 19 atoms in the primitive cell, and didn't keep that symmetry.", "The magnetic order is undecided, since the lowest states are too close to rank with confidence. One of them has a net moment of 2.0 μB per formula unit, and the values are for another.", "This is the lowest state found from 45 collinear starts. The list's distances and energies, per Mn, are from rougher runs with fewer k-points, on one structure close to the final one. Spins are opposed in all of the contacts between its F₂ radicals and their nearest Mn atoms, at 4.04 to 4.19 Å. In the list, each spin on F was started as it lies to its nearest metal spin in this state, unless it has other directions. Spins are parallel on the metal atoms, but some on F are opposed to them, so it's in effect a ferrimagnet. The list leaves out further states."]}}